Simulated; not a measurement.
{"formula": "BaAgScTe3", "space_group": "P2_1/m", "property": "lattice thermal conductivity", "of": {"temperature_K": 300}, "method": {"name": "the phonons' Boltzmann equation with three-phonon, four-phonon and isotope scattering, and wave-like tunnelling between branches, on forces from r²SCAN+rVV10", "program": "The DFT code, phono3py 4.13 and FourPhonon 1.3, with our own scripts for the force constants", "known_error": "In our test of r²SCAN near 300 K on 44 crystals that are bonded in three dimensions, it lay typically 13% above single crystals' measured values and 50% above polycrystals', and one in ten was off by a factor of 2."}, "notes": ["The crystal is taken as perfectly ordered, and any mixing of its elements on one kind of site, as in a solid solution, would usually lower the conductivity, and greatly if their masses differ widely.", "The conductivity is a mean over directions, for the perfect lattice as it is at 0 K, whether or not that survives to this temperature.", "The force constants were fitted to the forces in 118 randomly displaced supercells, with Born charges found by perturbation theory with r²SCAN.", "The strongest bonds set the cubic forces' share, which says little of a loosely held atom.", "The carriers' medians are weighted by the heat that each mode carries, and that of the free path needn't be the product of the other two. These medians follow whichever modes still carry the heat, so more scattering can raise them.", "The carriers' speed along a direction is only its part that way, and the figures that name no direction are of the mean.", "Branches are counted from the lowest at each wavevector.", "The phonons' mesh has 735 wavevectors, and a listed mode's share of the heat is that of all its equivalent wavevectors together. The modes nearest Γ also stand for the longer waves that the mesh misses, so their shares, and those of the lowest frequencies, depend on the mesh.", "Tunnelling between branches is in the conductivity, and is left out of the shares of the heat and of the medians.", "An element's sites are numbered in the order in which the structure lists them.", "Wavevectors q are in the reciprocal axes of the conventional cell.", "The values leave out spin–orbit coupling.", "The remaining notes are on the crystal's structure and ground state.", "r²SCAN+rVV10 puts Cu's and Ag's filled d levels too high, so such a compound's gap is typically 0.6 to 1.1 eV too narrow, and can close.", "With spin–orbit coupling a gap in r²SCAN+rVV10 is usually too narrow, so it needn't be nearer the real one than the gap without."], "structure": {"cell": {"a": 8.789, "b": 4.396, "c": 10.037, "beta": 106.37}, "sites": [["Ag", "2e", 0.0779, 0.25, 0.0875], ["Ba", "2e", 0.2126, 0.25, 0.7603], ["Sc", "2e", 0.6805, 0.25, 0.6571], ["Te", "2e", 0.104, 0.25, 0.3727], ["Te", "2e", 0.549, 0.25, 0.3536], ["Te", "2e", 0.735, 0.25, 0.9583]], "relaxed_in": "r²SCAN+rVV10", "starting_structure": "a calculated one from the Alexandria database"}, "values": {"conductivity_W_per_m_K": 1.3, "conductivity_by_axis_W_per_m_K": {"a": 1.0, "b": 2.0, "c": 1.0}, "principal_conductivities_W_per_m_K": [0.99, 1.0, 2.0], "isotopically_pure_conductivity_W_per_m_K": 1.3, "conductivity_in_100_nm_grains_W_per_m_K": 0.99, "conductivity_by_axis_within_one_100_nm_grain_W_per_m_K": {"a": 0.75, "b": 1.6, "c": 0.66}, "frequency_below_which_heat_is_carried_in_100_nm_grains_cm-1": {"50%": 37, "90%": 109}, "percent_of_heat_by_the_lowest_three_branches_in_100_nm_grains": 54, "lattice_thermal_diffusivity_mm2_per_s": 1.0, "isochoric_heat_capacity_MJ_per_m3_K": 1.3, "heat_carriers": {"median_free_path_nm": 21, "median_speed_km_per_s": 1.6, "median_lifetime_ps": 14, "percent_of_heat_capacity_that_carries_half_the_heat": 1.0}, "heat_carriers_along_the_best_direction": {"median_speed_km_per_s": 1.3, "median_lifetime_ps": 10, "percent_of_heat_capacity_that_carries_half_the_heat": 1.5}, "heat_carriers_along_the_worst_direction": {"median_speed_km_per_s": 1.2, "median_lifetime_ps": 22, "percent_of_heat_capacity_that_carries_half_the_heat": 0.25}, "frequency_below_which_heat_is_carried_cm-1": {"50%": 27, "90%": 97}, "percent_of_heat_by_frequency_cm-1": {"0 to 20": 34, "20 to 40": 32, "40 to 60": 10, "60 to 80": 5, "80 to 100": 10, "100 to 120": 3, "120 to 140": 1, "140 to 160": 0, "160 to 180": 2, "over 180": 3}, "percent_of_heat_by_branch": {"1": 25, "2": 22, "3": 20, "4": 5, "5": 2, "6": 2, "7 to 36": 25}, "modes_that_carry_the_most_heat": [{"branch": 3, "at": "q = (0, 1/15, 0)", "equivalent_wavevectors": 2, "frequency_cm-1": 18, "speed_km_per_s": 3.5, "lifetime_ps": 65, "percent_of_heat": 3.6}, {"branch": 3, "at": "q = (0, 1/15, 1/7)", "equivalent_wavevectors": 4, "frequency_cm-1": 25, "speed_km_per_s": 3.3, "lifetime_ps": 30, "percent_of_heat": 2.5}, {"branch": 1, "at": "q = (0, 0, 1/7)", "equivalent_wavevectors": 2, "frequency_cm-1": 8, "speed_km_per_s": 1.8, "lifetime_ps": 170, "percent_of_heat": 2.4}, {"branch": 2, "at": "q = (0, 0, 1/7)", "equivalent_wavevectors": 2, "frequency_cm-1": 10, "speed_km_per_s": 2.0, "lifetime_ps": 140, "percent_of_heat": 2.2}, {"branch": 1, "at": "q = (0, 1/15, 0)", "equivalent_wavevectors": 2, "frequency_cm-1": 10, "speed_km_per_s": 2.0, "lifetime_ps": 120, "percent_of_heat": 2.1}, {"branch": 3, "at": "q = (1/7, 0, 0)", "equivalent_wavevectors": 2, "frequency_cm-1": 14, "speed_km_per_s": 2.4, "lifetime_ps": 74, "percent_of_heat": 2.0}, {"branch": 2, "at": "q = (1/7, 1/15, 0)", "equivalent_wavevectors": 4, "frequency_cm-1": 14, "speed_km_per_s": 1.9, "lifetime_ps": 66, "percent_of_heat": 1.9}, {"branch": 1, "at": "q = (1/7, 0, 0)", "equivalent_wavevectors": 2, "frequency_cm-1": 10, "speed_km_per_s": 1.8, "lifetime_ps": 120, "percent_of_heat": 1.8}], "heat_capacity_weighted_anharmonic_linewidth_percent_of_frequency": 3.7, "cubic_forces_at_classical_thermal_displacements_percent_of_harmonic": 22, "four_phonon_percent_of_heat_carrying_phonons_scattering": 9, "tunnelling_percent_of_conductivity": 10}, "ground_state": {"method": "r²SCAN+rVV10", "program": "dft", "energy_above_hull_meV_per_atom": 0, "magnetic_order": "none"}, "notes_on_the_results": {"notes": ["The direction of the lowest principal value lies 31° from c.", "The conductivity would be 10% higher without four-phonon scattering, and unchanged in the relaxation-time approximation.", "Our own correction for the longest sound waves, which phono3py's mesh samples poorly, gives 12% of the conductivity.", "The grains' walls are taken to scatter every phonon. The conductivity in grains includes 0.14 W/(m K) of tunnelling, which was calculated again with the walls' scattering added to the modes' widths. The values by axis within one grain include tunnelling.", "Tunnelling isn't calculated again for the mean values without four-phonon scattering and with one isotope of each element, but is held at 0.14 W/(m K).", "By the fitted force constants, the lowest optical mode at Γ is 33 cm⁻¹, moving the atoms mostly along a, with 49% of its kinetic energy on Te (30% on Te3), 30% on Ag and 19% on Ba; and the lowest mode of the waves that double the cell, at q = (1/2, 0, 1/2), is 14 cm⁻¹, with 60% of its kinetic energy on Te (33% on Te3 and 19% on Te2) and 24% on Ag. Under 40 cm⁻¹ the fit can be off by tens of cm⁻¹, and can hide a weak instability. A mode can be low because its atoms are heavy, so these shares needn't show which atom is held most loosely.", "A separate calculation of its harmonic spectrum, by frozen waves, found no imaginary mode at its own wavevectors."]}, "run_times": {"this_property": ["Drawing of randomly displaced supercells: 1 s on 4 vCPUs (Intel Xeon).", "r²SCAN+rVV10 single point, 122 runs: from 8 s (48 atoms, 4 k-points) to 81 s (60 atoms, 9 k-points) on 16 vCPUs, summing to 50 min.", "r²SCAN DFPT permittivity and Born charges with their ground state (12 atoms, 120 k-points, further k-points of its own for the field's response): 2.8 min on 16 vCPUs (AMD EPYC).", "phono3py and FourPhonon, phonon Boltzmann transport with three-phonon scattering and randomly sampled four-phonon processes, after a fit of force constants to given forces (12 atoms, 735 three-phonon q-points): 5.2 min on 16 vCPUs (AMD EPYC).", "Together these used 16 vCPU-hours."]}}